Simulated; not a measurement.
{"formula": "Pt(HF2)F4", "space_group": "C2/m", "property": "orbital make-up of the electronic states", "method": {"name": "r²SCAN+rVV10, with Löwdin's projections of the states", "program": "our DFT code", "known_error": "In our tests on 61 crystals, our DFT code and VASP agreed within 0.05 eV on a centre and 1 point on a share nine times in ten, but another choice of orbitals often changes a share by 10 to 60% of itself, and typically moves a centre by 0.1 eV, or by 0.3 for an early metal's d and 0.7 for a metal's p."}, "notes": ["Our DFT code projects the states on free atoms' orbitals, made orthogonal by Löwdin's method, and our own script averages over energy, so counts and shares are approximate.", "A shell's centre is the mean energy of the middle 80% of its filled states, over all its element's atoms, and its marks are the means around their 10% and 90% points. Its count includes its share of the bonds, so a formally empty shell has one too.", "What a shell has below the lowest energy that is counted, as in the 2s bands of N, O and F, is left out, so its count can be short.", "Energies are from the valence-band top, and states are counted down to −12 eV. A shell may have gaps between its marks, so its centre is a mean and needn't be a level. Weight in a distant band can pull a mark far out, and the centre too.", "The shares of the highest filled and the lowest empty state are means over any states that are degenerate with them. Those within 0.3 eV can differ, since a flatter band nearby can outweigh that state.", "The rest of the states lies in shells that aren't named, such as most elements' outer s, or in no orbital, as between the atoms. Most metals' empty p shells aren't projected on, so their neighbours' counts and shares take in part of that weight.", "These states are calculated without spin–orbit coupling, which would split Pt 5d.", "The remaining notes are on the crystal's structure and ground state.", "Without a U, the gap in r²SCAN+rVV10 of a compound with moments on an open d shell can be several times too narrow.", "With spin–orbit coupling a gap in r²SCAN+rVV10 is usually too narrow, so it needn't be nearer the real one than the gap without.", "The magnetic orders were compared without spin–orbit coupling, which is strong on Pt, and can change which is lowest.", "r²SCAN+rVV10 can choose the wrong magnetic order, or give one to a crystal that really has none."], "values": {"filled_shells": {"Pt 5d": {"electrons_per_atom": 7.0, "centre_eV": -4.38, "lower_mark_eV": -6.8, "upper_mark_eV": -0.3}, "H 1s": {"electrons_per_atom": 0.3, "centre_eV": -8.35, "lower_mark_eV": -9.0, "upper_mark_eV": -4.7}, "F 2p": {"electrons_per_atom": 5.4, "centre_eV": -3.4, "lower_mark_eV": -6.6, "upper_mark_eV": -1.0}}, "shares_within_0.3_eV_of_the_valence_band_top_percent": {"F 2p": 61, "Pt 5d": 38, "the rest": 1}, "shares_within_0.3_eV_of_the_conduction_band_bottom_percent": {"F 2p": 56, "Pt 5d": 43, "the rest": 1}, "shares_of_the_highest_filled_state_percent": {"F 2p": 63, "Pt 5d": 36, "the rest": 1}, "shares_of_the_lowest_empty_state_percent": {"F 2p": 56, "Pt 5d": 43, "the rest": 1}}, "structure": {"cell": {"a": 4.976, "b": 8.273, "c": 5.249, "beta": 117.4}, "sites": [["Pt", "2a", 0, 0, 0], ["H", "2c", 0, 0, 0.5], ["F", "4i", 0.1777, 0, 0.7364], ["F", "8j", 0.229, 0.3412, 0.7686]], "relaxed_in": "r²SCAN+rVV10", "starting_structure": "a calculated one from the Alexandria database"}, "ground_state": {"method": "r²SCAN+rVV10", "program": "our DFT code", "energy_above_hull_meV_per_atom": 4, "magnetic_order": "antiferromagnetic"}, "run_times": {"this_property": ["Our DFT code, r²SCAN+rVV10 single point with density of states (16 atoms, 196 k-points, 1,014-point k-mesh for the density of states, spin-polarised): 45 s on 16 vCPUs (Intel Xeon)."]}}